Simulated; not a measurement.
{"formula": "Ba2BiZnO6", "space_group": "Fm-3m", "property": "band gap", "method": {"name": "HSE06, without phonons or spin–orbit coupling", "program": "dft", "known_error": "In our tests HSE06 and r²SCAN disagreed on which magnets are half-metals, as on Co₂MnSi and Co₂FeSi, and we have no test of one spin's gap against measurement."}, "notes": ["HSE06 exaggerates a metal's splitting of the spins, and can make a half-metal of one that really has no such gap, or no moments.", "The calculation keeps the crystal's symmetry, so it could miss a gap that needs orbitals or charges to order, or atoms to pair.", "The remaining notes are on the crystal's structure and ground state.", "r²SCAN can give a metal moments that are too large, or that the real one lacks, and can choose the wrong order."], "caution": "The crystal's structure or ground state is in some doubt; see the notes after the results.", "structure": {"cell": {"a": 8.306}, "sites": [["Ba", "8c", 0.25, 0.25, 0.25], ["Bi", "4a", 0, 0, 0], ["Zn", "4b", 0.5, 0.5, 0.5], ["O", "24e", 0.2522, 0, 0]], "relaxed_in": "r²SCAN", "starting_structure": "a calculated one from the Open Quantum Materials Database"}, "values": {"band_gap_eV": 0.0, "gap_of_one_spin_eV": 1.63, "sizes_of_the_largest_moments_within_atomic_spheres_μB": {"O": 0.16}}, "ground_state": {"method": "r²SCAN", "program": "dft", "energy_above_hull_meV_per_atom": 69, "band_gap_eV": 0.0, "band_gap_with_spin_orbit_eV": 0.0, "magnetic_order": "ferromagnetic"}, "notes_on_the_results": {"notes": ["It is a half-metal in HSE06: the majority spin has a gap of 1.63 eV, with the Fermi level about 0.4 eV above the gap's lower edge.", "In r²SCAN it isn't a half-metal.", "The remaining notes are on the crystal's structure and ground state.", "The crystal's carriers and moments are those of holes in its anions' p bands. A functional without exact exchange spreads such holes too far, and so can a hybrid on the same symmetric structure. A real crystal would probably trap them, on single anions or in bonds between two, and not be a magnetic metal."]}, "run_times": {"this_property": ["HSE06 single point with band energies (10 atoms, 5×5×5 k-mesh, bands at 9 k-points, spin-polarised): 43 s on 16 vCPUs (AMD EPYC)."]}}